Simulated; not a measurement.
{"formula": "TiO2", "space_group": "P4_2/mnm", "property": "point defect", "of": {"defect": "Sc on Ti's site"}, "method": {"name": "r²SCAN supercell at one k-point, searched from several starting structures in PBEsol, corrected for its size, and set against HSE06's band edges, with the energies of the states that are stable or nearly so from a larger supercell of 192 atoms", "program": "VASP 6.6.1, with our DFT code for the band edges and the permittivity, and pydefect 0.10.1 for the correction", "known_error": "Twenty-four acceptors' levels were 0.26 eV from measured ones on average, and mostly too deep; formation energies were 0.5 eV off for Schottky and Frenkel pairs, nearly all in halides, and a like calculation of neutral oxygen vacancies was 0.8 eV off; those tests had no larger supercell, with which 21 acceptors' error fell from 0.22 to 0.16 eV. This method failed a later check on 3d metals on a host atom's site, though it would have passed without the cases in Ge. It missed 8 of 35 measured levels, and we allowed at most a fifth. With each missed one put at a band edge, it was off by 19% of the gap on average, and a guess of mid-gap by 23%. That leaves out 10 more, which it hadn't been run for. Of the 19 in hosts other than Ge it missed 1, and was off by 10%, against that guess's 24%."}, "notes": ["Charges from +1 to −1 were calculated, in a supercell of 78 atoms whose images lie 9.7 Å apart. There, at one mean-value k-point, away from Γ, VASP relaxed 14 defect structures with PBEsol, and then, with r²SCAN, the best at each charge that the defect held. A relaxation stops, often at its first step in the second functional, once it is predicted to gain under 4 meV more in the first or 8 meV in the second, and that gain is counted. One that runs out of steps may have up to 50 meV left. The size correction (after Kumagai and Oba) uses a static permittivity of over 200.", "Where Sc has a partly filled d or f shell, its levels are less sure, since r²SCAN misplaces such a shell.", "The remaining notes are on the crystal's structure and ground state.", "A real form can lie above another if it is made at high pressure or temperature. DFT can also misrank two forms, as r²SCAN puts rutile above anatase, and hcp Co above bcc.", "The gap in r²SCAN is typically 20 to 30% too narrow, by our tests."], "caution": "Some of these results are doubtful; see the notes after them.", "values": {"host_band_gap_eV": 3.38, "stable_charges": [1, -1], "further_charges_may_be_stable": true, "transition_levels": [{"charges": "+1/-1", "above_valence_band_eV": 0.04, "below_conduction_band_eV": 3.35}], "formation_energy_with_fermi_level_at_valence_band_top_eV": {"+1": 2.02, "-1": 2.09}, "formation_energy_with_fermi_level_in_mid_gap_eV": 0.4, "growth_for_these_energies": {"favours_the_defect": "most", "chemical_potentials_from_elements_at_0_K_eV": {"Sc": -8.04, "Ti": -7.74}, "in_equilibrium_with": ["O₂ gas at 1000 K and 1 bar", "solid Sc₂TiO₅ from the Materials Project"]}}, "structure": {"cell": {"a": 4.597, "c": 2.954}, "sites": [["Ti", "2a", 0, 0, 0], ["O", "4f", 0.3046, 0.3046, 0]], "relaxed_in": "r²SCAN", "starting_structure": "a measured one from the Crystallography Open Database"}, "ground_state": {"method": "r²SCAN", "program": "our DFT code", "energy_above_hull_meV_per_atom": 14, "magnetic_order": "none"}, "notes_on_the_results": {"notes": ["Aligned by the mean electrostatic potential, HSE06's valence-band top lies 0.62 eV below r²SCAN's, and its conduction-band bottom 0.57 eV above r²SCAN's, whose gap is 2.19 eV with the supercell's settings. Unless it is said below, a deep level stays put while those edges move, so its depth changes by that edge's shift.", "With r²SCAN, VASP also relaxed the states that are stable or nearly so in a larger supercell, of 192 atoms whose images lie 13.0 Å apart, and corrected them likewise. That changed their energies by +0.05 eV at +1 and +0.03 eV at −1. The results include those changes, while the structures and any other state's energy are the first cell's. Counting from the valence-band top, the first cell alone gave (+1/−1) at 0.05 eV.", "The level (+1/−1) takes more than one electron at once, but there the charge 0 lies 0.03 eV higher by a hydrogen-like estimate, so near that a negative U isn't shown.", "At a charge of −1, it has 6 O at 2.06 Å, where Ti had 6 O at 1.95 to 1.98 Å. At a charge of +1, it has 6 O at 1.97 to 2.14 Å, where Ti had 6 O at 1.95 to 1.98 Å, and lies 0.3 Å off the site, and one O atom has moved 1.0 Å off its site, and two O have formed a bond of 1.48 Å.", "O₂ is taken as no richer than at 1000 K and 1 bar, and all else is at 0 K. With the Fermi level less than 1.29 eV below the conduction-band bottom its energy is below zero, so it would form until it had pushed the Fermi level back.", "The level (+1/−1) lies inside r²SCAN's own valence band, and would leave the gap if it moved with that edge to HSE06's. The level (+1/−1) lies so near the valence-band top that the charge +1 may not be stable. This Sc has no valence electron left to give once the defect's charge is −1, so at +1 the further holes are on the host's atoms. Only the nearest neighbours are listed, so longer bonds may be left out. In such a compound of Ti, HSE06's gap may be too wide as well as too narrow, and the levels' depths err with it. The edges' error also passes into the formation energies of charged states, and of those with a shallow or localised carrier.", "The functionals r²SCAN, HSE06 and DD-RSH-CAM agree that this defect can turn positive (a donor level) or negative (an acceptor level), and that it is stable at a charge of +1 and −1. A level counts here however deep it is, and needn't dope the crystal. Further charges may be stable in r²SCAN. The one level that can be compared is (+1/−1): r²SCAN, HSE06 and DD-RSH-CAM put it 1%, 9% and 15% of the way up their gaps, and differ by 14% of the gap. These results aren't independent: each hybrid starts from r²SCAN's structures and spins and tries no other charge, and r²SCAN takes HSE06's band edges.", "Across a series of dopants on Ti's site in this crystal, r²SCAN, HSE06 and DD-RSH-CAM mostly agree on the trend of the levels that all three give as values. Among 10 dopants, 41 pairs of those levels have the same charges and lie at least 5% of the gap apart in some functional, and all three put 37 of these pairs in the same order. That leaves out any level that one of them doesn't settle, on which they may agree less. On whether a dopant can turn positive, negative, both or neither anywhere in the gap, they agree for 12 of the 13 whose stable charges all three give.", "The remaining notes are on the crystal's structure and ground state.", "The crystal lies 14 meV per atom above another structure of this formula, a measured one (COD 7206075) in space group I4_1/amd."]}, "run_times": {"this_property": ["Our DFT code, r²SCAN single point (6 atoms, 144 k-points): 5 s on 4 vCPUs (AMD EPYC).", "Our DFT code, HSE06 single point with band energies (6 atoms, 200 k-points, bands at 3 k-points): 17 s on 16 vCPUs (AMD EPYC).", "Our DFT code, r²SCAN single point with band energies (6 atoms, 490 k-points, bands at 4 k-points): 9 s on 4 vCPUs (Intel Xeon).", "Our DFT code, r²SCAN DFPT Γ-point phonons, permittivity and Born charges with their ground state (6 atoms, 216 k-points, further k-points of its own for the field's response): 23 s on 4 vCPUs (AMD EPYC).", "Our DFT code, r²SCAN DFPT Γ-point phonons with their ground state (6 atoms, 882 k-points): 14 s on 16 vCPUs (AMD EPYC).", "pydefect, finite-size charge corrections, 20 runs: 1 to 4 s each on 4 vCPUs (AMD EPYC), summing to 50 s.", "Its runs, timed or not, include those on the perfect crystal, and any on an element, but not those behind its hull of competing phases."]}}